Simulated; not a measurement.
{"formula": "C10H18CdN4O8", "space_group": "C2/m", "property": "orbital make-up of the electronic states", "method": {"name": "r²SCAN+rVV10, with Löwdin's projections of the states", "program": "our DFT code", "known_error": "In our tests on 61 crystals, our DFT code and VASP agreed within 0.05 eV on a centre and 1 point on a share nine times in ten, but another choice of orbitals often changes a share by 10 to 60% of itself, and typically moves a centre by 0.1 eV, or by 0.3 for an early metal's d and 0.7 for a metal's p."}, "notes": ["Our DFT code projects the states on free atoms' orbitals, made orthogonal by Löwdin's method, and our own script averages over energy, so counts and shares are approximate.", "A shell's centre is the mean energy of the middle 80% of its filled states, over all its element's atoms, and its marks are the means around their 10% and 90% points. Its count includes its share of the bonds, so a formally empty shell has one too.", "In our tests against measurement (in arXiv:1505.05245 and arXiv:2007.11150), r²SCAN put the d states of Zn and Cd 1.6 to 3.2 eV too high.", "Energies are from the valence-band top, and states are counted down to −12 eV, or −17 for Cd 4d. A shell may have gaps between its marks, so its centre is a mean and needn't be a level. Weight in a distant band can pull a mark far out, and the centre too.", "The shares of the highest filled and the lowest empty state are means over any states that are degenerate with them. Those within 0.3 eV can differ, since a flatter band nearby can outweigh that state.", "The rest of the states lies in shells that aren't named, such as most elements' outer s, or in no orbital, as between the atoms. Most metals' empty p shells aren't projected on, so their neighbours' counts and shares take in part of that weight.", "The remaining notes are on the crystal's structure and ground state.", "In a crystal of molecules, the gap in r²SCAN+rVV10 was typically 35 to 45% narrower than by G₀W₀ in our tests."], "caution": "Some of these results are doubtful; see the notes after them.", "values": {"filled_shells": {"N 2p": {"electrons_per_atom": 3.4, "centre_eV": -4.79, "lower_mark_eV": -10.1, "upper_mark_eV": -0.6}, "H 1s": {"electrons_per_atom": 0.5, "centre_eV": -5.79, "lower_mark_eV": -9.3, "upper_mark_eV": -2.9}, "Cd 4d": {"electrons_per_atom": 10.0, "centre_eV": -6.14, "lower_mark_eV": -6.8, "upper_mark_eV": -4.2}, "C 2p": {"electrons_per_atom": 2.6, "centre_eV": -4.51, "lower_mark_eV": -8.8, "upper_mark_eV": -0.7}, "O 2p": {"electrons_per_atom": 4.9, "centre_eV": -3.41, "lower_mark_eV": -7.5, "upper_mark_eV": -0.7}}, "shares_within_0.3_eV_of_the_valence_band_top_percent": {"C 2p": 55, "N 2p": 28, "O 2p": 11, "H 1s": 5, "the rest": 1}, "shares_within_0.3_eV_of_the_conduction_band_bottom_percent": {"C 2p": 63, "O 2p": 22, "N 2p": 6, "H 1s": 5, "the rest": 5}, "shares_of_the_highest_filled_state_percent": {"C 2p": 57, "N 2p": 29, "O 2p": 8, "H 1s": 5, "the rest": 1}, "shares_of_the_lowest_empty_state_percent": {"C 2p": 62, "O 2p": 21, "H 1s": 7, "N 2p": 5, "the rest": 6}}, "structure": {"cell": {"a": 15.171, "b": 7.017, "c": 7.296, "beta": 111.88}, "sites": [["N", "4i", 0.1376, 0, 0.2799], ["N", "4i", 0.2277, 0, 0.2834], ["H", "4i", 0.0838, 0, 0.5048], ["H", "4i", 0.2389, 0, 0.1521], ["H", "4i", 0.4083, 0, 0.3693], ["H", "8j", 0.0699, 0.3755, 0.4062], ["H", "8j", 0.0878, 0.3288, 0.932], ["H", "8j", 0.1268, 0.1556, 0.8502], ["Cd", "2a", 0, 0, 0], ["C", "4i", 0.1463, 0, 0.4676], ["C", "4i", 0.2426, 0, 0.5934], ["C", "4i", 0.2828, 0, 0.8092], ["C", "4i", 0.2931, 0, 0.4673], ["C", "4i", 0.3958, 0, 0.5068], ["O", "4i", 0.2256, 0, 0.9008], ["O", "4i", 0.3721, 0, 0.8955], ["O", "8j", 0.0677, 0.2146, 0.8469]], "relaxed_in": "r²SCAN+rVV10", "starting_structure": "a measured one from the Crystallography Open Database"}, "ground_state": {"method": "r²SCAN+rVV10", "program": "our DFT code", "energy_above_hull_meV_per_atom": 132, "magnetic_order": "none"}, "notes_on_the_results": {"notes": ["What a shell has below the lowest energy that is counted, as in the 2s bands of N, O and F, is left out, so its count can be short. That limit may run through a band here, so the marks and centres of N 2p may depend on it.", "The remaining notes are on the crystal's structure and ground state.", "The crystal's relaxation began in space group P-1 with 41 atoms in the primitive cell, and ended within 0.03 Å of the higher symmetry of space group C2/m."]}, "run_times": {"this_property": ["Our DFT code, r²SCAN+rVV10 single point with density of states (41 atoms, 4×4×4 k-mesh, 576-point k-mesh for the density of states): 2.0 min on 16 vCPUs (Intel Xeon)."]}}